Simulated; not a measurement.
{"formula": "La4BiSb2N2", "space_group": "C2/m", "property": "plasma frequency and Fermi velocity", "method": {"name": "r²SCAN+rVV10", "program": "The DFT code and BoltzTraP2 26.3.1", "known_error": "In our tests on 28 metals, its plasma frequencies missed the measured ones by 13% in the median and were mostly too high, most of all in the magnets Fe and FeSn, at 1.7 and 2.6 times the measured."}, "notes": ["BoltzTraP2 interpolated the bands from 574 irreducible k-points. The sums over the Fermi surface are at 300 K, without spin–orbit coupling. The plasma frequency is Drude's, unscreened. All electrons are taken to have one mean free path λ, which isn't calculated. Correlations that make electrons heavier are left out."], "caution": "Some of these results are doubtful; see the notes after them.", "structure": {"cell": {"a": 17.94, "b": 4.098, "c": 7.549, "beta": 113.26}, "sites": [["La", "4i", 0.2234, 0, 0.2757], ["La", "4i", 0.4416, 0, 0.6272], ["Bi", "2a", 0, 0, 0], ["Sb", "4i", 0.1192, 0, 0.7691], ["N", "4i", 0.3176, 0, 0.6153]], "relaxed_in": "r²SCAN+rVV10", "starting_structure": "a calculated one from the Alexandria database"}, "values": {"plasma_frequency_eV": 2.24, "rms_fermi_velocity_1e5_m_per_s": 5.45, "resistivity_times_mean_free_path_1e-16_ohm_m2": 55.4, "lowest_plasma_frequency_eV": 0.31, "highest_plasma_frequency_eV": 3.76, "resistivity_times_mean_free_path_along_best_axis_1e-16_ohm_m2": 19.9, "resistivity_times_mean_free_path_along_worst_axis_1e-16_ohm_m2": null}, "ground_state": {"method": "r²SCAN+rVV10", "program": "dft", "energy_above_hull_meV_per_atom": 89, "magnetic_order": "none"}, "notes_on_the_results": {"notes": ["The plasma frequency is 3.76 eV along b, 0.87 at 6° from c and 0.31 at 6° from the normal to the bc plane, with a root mean square of 2.24. On their own k-mesh, these sums have 0.18 states per eV and atom at the Fermi level.", "The resistivity times λ is 19.9 × 10⁻¹⁶ Ω m² along b, 276 at 4° from c and 2700 at 4° from the normal to the bc plane, with a harmonic mean of 55.4. A product of over 999 isn't given as a value, since it is only rough, and the k-mesh's noise can make it far too low.", "Its free electrons move almost only along one direction. Such a metal often opens a gap by a Peierls distortion, which needs a larger cell or less symmetry than the relaxation allows."]}, "run_times": {"this_property": ["r²SCAN+rVV10 single point with band energies, 5 runs (9 atoms, 200 k-points): from 13 s (bands at 85 k-points) to 24 s (bands at 320 k-points) on 16 vCPUs (AMD EPYC), summing to 97 s.", "BoltzTraP2, band interpolation and Boltzmann transport, 3 runs (9 atoms, 3 bands): from 2 s (85 irreducible k-points) to 3 s (574 irreducible k-points) on 4 vCPUs (AMD EPYC), summing to 8 s.", "Together these used 26 vCPU-minutes."]}}